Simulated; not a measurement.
{"formula": "CeFe4P12", "space_group": "Im-3", "property": "Seebeck coefficient against doping and temperature", "of": {"carriers": "electrons"}, "method": {"name": "Boltzmann equation at a constant relaxation time, on HSE06's bands with spin–orbit coupling, as our own script fitted them to its levels and r²SCAN's", "program": "The DFT code and BoltzTraP2 26.3.1", "known_error": "In our tests on 16 doped crystals with gaps under 1 eV in r²SCAN, it missed 66 measured coefficients by 20 μV/K in the median, and nine in ten by under 70."}, "notes": ["BoltzTraP2 interpolated the bands from 111 k-points that symmetry leaves distinct, and misses further points near the edges by about 2 meV.", "Each mass is that of one parabolic band with as many electrons and the same conductivity or Seebeck coefficient. Those are of the electrons alone, and count the undoped crystal's own among them.", "While one sign of carrier conducts, the coefficient depends on how the relaxation time changes with energy, and not on its length. The second set of values has scattering in proportion to the density of states, which in doped crystals missed measurements by more, nearly always falling short, and sometimes had the wrong sign.", "Doping only moves the Fermi level in the static crystal's bands, which is crude at 10²¹ per cm³. Phonon drag and polarons are left out, and whether the crystal can be so doped or so heated isn't calculated.", "The remaining notes are on the crystal's structure and ground state.", "r²SCAN leaves the 4f electron of trivalent Ce at the Fermi level, which can make an insulator a metal. A partly filled 4f shell has several states in r²SCAN, and a calculation can end in one that is up to 0.1 eV per atom above the lowest."], "caution": "Some of these results are doubtful; see the notes after them.", "structure": {"cell": {"a": 7.761}, "sites": [["Ce", "2a", 0, 0, 0], ["Fe", "8c", 0.25, 0.25, 0.25], ["P", "24g", 0, 0.151, 0.3513]], "relaxed_in": "r²SCAN", "starting_structure": "a calculated one from the Materials Project"}, "values": {"seebeck_coefficient_microvolt_per_K": null}, "ground_state": {"method": "r²SCAN", "program": "dft", "energy_above_hull_meV_per_atom": 0, "magnetic_order": "none"}, "notes_on_the_results": {"notes": ["The fit to HSE06's levels misses by more than our check allows. So the figures are only a guide, and aren't counted as this crystal's values.", "The bands are r²SCAN's, corrected by a fit to HSE06's own levels at 53 k-points. Near the edges the fit misses a point that is left out of it by about 44 meV, on average.", "The bands have a gap of 1.08 eV, against a gap of 0.50 eV in r²SCAN with spin–orbit coupling. HSE06 places f bands only roughly, so these results would be unreliable if the narrow f bands of Ce lay near a band edge, which this calculation doesn't tell.", "Within 0.3 eV of their bottom, the conduction bands have minima at a point near k = (0.75, 0.24, 0.24) (one valley) and at a point near k = (0.33, 0.33, 0.33) (8 valleys, 0.25 eV higher). Here k is in the reciprocal axes of the conventional cell. Near the conduction band's bottom the fit misses one of HSE06's own levels by 168 meV, so a valley there may be only the fit's, and the electrons' masses and coefficients may be well off. Valleys with a barrier of under 15 meV between them count as one.", "The undoped crystal's own electrons and holes change the coefficient by 10 μV/K or more up to 10¹⁹ per cm³ at 900 K, and the second set's often at heavier doping and lower temperature too. Those values, of which some even have their sign reversed, hang on the gap, and on giving electrons and holes the same relaxation time.", "The undoped values hang on the gap, and the coefficient above all on the assumption that electrons and holes have the same relaxation time. At 600 K they hold only for a perfect crystal, since a real one's defects can outnumber so few carriers. At 600 K the coefficient can be tens of μV/K off, since the sums count no state over 18 kT from the Fermi level. At 300 K the gap is too wide for the sums to give them.", "The highest power factor is sought among the dopings of 10¹⁷ to 10²¹ per cm³ that give the coefficient the carriers' own sign, and leave the Fermi level within 0.5 eV of the gap. At 900 K it is still rising at one of those limits.", "The remaining notes are on the crystal's structure and ground state.", "At its size, the gap in r²SCAN is typically 20 to 40% too narrow, by our tests, and can be under half the real one."]}, "run_times": {"this_property": ["r²SCAN+SOC single point with band energies, 5 runs (17 atoms, 5×5×5 k-mesh): from 11 s (bands at 4 k-points) to 44 s (bands at 43 k-points) on 16 vCPUs, summing to 1.8 min.", "Gaussian-process model of a hybrid's correction to the bands, 5 runs: 1 to 4 s each on 4 vCPUs (AMD EPYC), summing to 12 s.", "HSE06+SOC single point with band energies, 5 runs (17 atoms, 3×3×3 k-mesh, light settings): from 6.7 min (bands at 7 k-points) to 16 min (bands at 9 k-points) on 16 vCPUs, summing to 57 min.", "BoltzTraP2, band interpolation and Boltzmann transport (17 atoms, 18 bands, 111 irreducible k-points): 11 s on 4 vCPUs (AMD EPYC).", "BoltzTraP2, band interpolation and search for valleys (17 atoms, 18 bands, 111 irreducible k-points): 4 s on 4 vCPUs (AMD EPYC).", "Together these used 16 vCPU-hours."]}}